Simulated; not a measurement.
{"formula": "Na2Ga2GeO6", "space_group": "C2/m", "property": "self-trapping of a carrier as a small polaron", "of": {"carrier": "electron"}, "method": {"name": "r²SCAN supercell at one k-point, searched from several distortions in PBEsol, with the carrier's self-interaction avoided by taking its energy from an orbital of the distorted, neutral cell and its forces from a run with a twentieth of it, and corrected for the cell's size", "program": "VASP 6.6.1, with our DFT code for the permittivities, and pydefect 0.10.1 for the correction", "known_error": "In 34 cases in oxides and halides, of which only three were free holes, it agreed with measurement on whether a carrier traps itself."}, "notes": ["A starting distortion around a single atom was calculated for Ga and Ge, and for no other element.", "The remaining notes are on the crystal's structure and ground state.", "The gap in r²SCAN is typically 20 to 30% too narrow, by our tests."], "structure": {"cell": {"a": 5.074, "b": 8.725, "c": 5.719, "beta": 107.57}, "sites": [["Na", "4g", 0, 0.1696, 0], ["Ga", "4h", 0, 0.3344, 0.5], ["Ge", "2c", 0, 0, 0.5], ["O", "4i", 0.254, 0, 0.3145], ["O", "8j", 0.222, 0.1626, 0.6887]], "relaxed_in": "r²SCAN", "starting_structure": "a calculated one from the Alexandria database"}, "values": {"trapping_energy_eV": 0.0}, "ground_state": {"method": "r²SCAN", "program": "our DFT code", "energy_above_hull_meV_per_atom": 12, "magnetic_order": "none"}, "notes_on_the_results": {"notes": ["The supercell has 88 atoms, and its images lie 10.1 Å apart. In that cell, at one mean-value k-point, away from Γ, VASP relaxed three starting distortions with PBEsol, and then with r²SCAN the lowest that stayed localised and the likeliest that didn't. In r²SCAN, at that k-point, the undistorted cell's lowest empty orbital is 52% on O, 24% on Ga, 17% on Ge and 8% on Na, counting only what lies within spheres about the atoms, which would miss much of it if it is s-like. The electron's level is the energy of the lowest empty orbital of the distorted, neutral cell.", "A localised electron is only metastable, and costs 0.36 eV more than a free one at the conduction-band bottom. So the trapping energy is given as 0. Its level lies 0.99 eV below that edge, and the distortion costs 1.35 eV.", "32% of its orbital is on one Ge, with 48% in all on six O nearby. The Ge's 6 bonds to O, of 1.92 Å, lengthen by 0.12 Å.", "These energies already include pydefect's correction for the cell's small size, mostly for the ions' polarisation beyond it. It lowers the electron's energy by 0.41 eV and deepens its level by 0.80 eV, but those parts depend on the supercell, and only the totals belong to the crystal. The correction uses a high-frequency permittivity of 2.6 to 3.4 by axis, and a static permittivity of 5.2 to 11.1 by axis."]}, "run_times": {"this_property": ["Our DFT code, r²SCAN single point (11 atoms, 84 k-points): 10 s on 4 vCPUs (Intel Xeon).", "Our DFT code, r²SCAN DFPT Γ-point phonons, permittivity and Born charges with their ground state (11 atoms, 84 k-points, further k-points of its own for the field's response): 32 s on 16 vCPUs (Intel Xeon).", "pydefect, finite-size charge corrections, 3 runs: 3 to 4 s each on 4 vCPUs (Intel Xeon), summing to 10 s."]}}